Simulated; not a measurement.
{"formula": "Zr2ZnSb", "space_group": "P2_1/m", "property": "orbital make-up of the electronic states", "method": {"name": "r²SCAN, with Löwdin's projections of the states", "program": "our DFT code", "known_error": "In our tests on 61 crystals, our DFT code and VASP agreed within 0.05 eV on a centre and 1 point on a share nine times in ten, but another choice of orbitals often changes a share by 10 to 60% of itself, and typically moves a centre by 0.1 eV, or by 0.3 for an early metal's d and 0.7 for a metal's p."}, "notes": ["Our DFT code projects the states on free atoms' orbitals, made orthogonal by Löwdin's method, and our own script averages over energy, so counts and shares are approximate.", "A shell's centre is the mean energy of the middle 80% of its filled states, over all its element's atoms, and its marks are the means around their 10% and 90% points. Its count includes its share of the bonds, so a formally empty shell has one too.", "In our tests against measurement (in arXiv:1505.05245 and arXiv:2007.11150), r²SCAN put the d states of Zn and Cd 1.6 to 3.2 eV too high.", "Energies are from the Fermi level, and states are counted down to −17 eV. A shell may have gaps between its marks, so its centre is a mean and needn't be a level. Weight in a distant band can pull a mark far out, and the centre too.", "Densities of states are of both spins, and are converged to about 5%, except beside narrow peaks and in dips. Those at the Fermi level are averaged over about 0.1 eV, so beside a steep edge they take in its tail.", "The rest of the states lies in shells that aren't named, such as most elements' outer s, or in no orbital, as between the atoms. Most metals' empty p shells aren't projected on, so their neighbours' counts and shares take in part of that weight.", "These states are calculated without spin–orbit coupling, which would split Sb 5p."], "structure": {"cell": {"a": 5.628, "b": 3.976, "c": 7.919, "beta": 110.63}, "sites": [["Zr", "2e", 0.2007, 0.25, 0.4333], ["Zr", "2e", 0.2159, 0.25, 0.9221], ["Zn", "2e", 0.6831, 0.25, 0.2949], ["Sb", "2e", 0.6613, 0.25, 0.7881]], "relaxed_in": "r²SCAN", "starting_structure": "a calculated one from the Alexandria database"}, "values": {"filled_shells": {"Zr 4d": {"electrons_per_atom": 3.4, "centre_eV": -1.75, "lower_mark_eV": -5.4, "upper_mark_eV": -0.3}, "Zn 3d": {"electrons_per_atom": 9.9, "centre_eV": -7.46, "lower_mark_eV": -7.6, "upper_mark_eV": -7.3}, "Sb 5s": {"electrons_per_atom": 1.5, "centre_eV": -10.51, "lower_mark_eV": -11.2, "upper_mark_eV": -6.8}, "Sb 5p": {"electrons_per_atom": 3.8, "centre_eV": -3.77, "lower_mark_eV": -6.2, "upper_mark_eV": -2.0}}, "states_at_the_fermi_level_per_eV_per_atom": 0.49, "mean_states_per_eV_per_atom_in_ranges_from_the_fermi_level": {"−1.5 to 0 eV": 0.8, "−0.3 to 0 eV": 0.53, "0 to 0.3 eV": 0.47, "0 to 1.5 eV": 0.47}, "shares_at_the_fermi_level_percent": {"Zr 4d": 88, "Sb 5p": 3, "Zn 3d": 1, "the rest": 8}, "states_at_the_fermi_level_per_eV_per_atom_of_its_element": {"Zr 4d": 0.87, "Zn 3d": 0.022, "Sb 5s": 0.006, "Sb 5p": 0.053}}, "ground_state": {"method": "r²SCAN", "program": "our DFT code", "energy_above_hull_meV_per_atom": 85, "magnetic_order": "none"}, "notes_on_the_results": {"notes": ["Within 1.5 eV of the Fermi level the density of states, per eV and atom and averaged over about 0.1 eV, is highest (1.11) at −1.05 eV. It stays above half of that from −1.48 to −0.23 eV. Within 1.5 eV of the Fermi level it is lowest (0.27) at +0.55 eV."]}, "run_times": {"this_property": ["Our DFT code, r²SCAN single point with density of states (8 atoms, 315 k-points, 1,989-point k-mesh for the density of states): 41 s on 16 vCPUs (Intel Xeon)."]}}